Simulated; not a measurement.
{"formula": "MgS", "space_group": "Fm-3m", "property": "relaxed structure and ground state", "method": {"name": "r²SCAN", "program": "dft", "in_general": "The crystal is relaxed with density functional theory in a plane-wave PAW code, using r²SCAN, a meta-GGA functional, with spin. DFT starts from a learned potential's guess (PET-MAD or PET-OMat) where that lies near the starting structure, and from the starting structure too where the guess goes far. A few collinear magnetic orders are tried wherever a moment survives, and the relaxation keeps the starting symmetry unless such an order lowers it. All this is at 0 K, for perfectly ordered crystals, without zero-point energy, spin–orbit coupling, a Hubbard U or long-range dispersion forces."}, "structure": {"cell": {"a": 5.204}, "sites": [["Mg", "4a", 0, 0, 0], ["S", "4b", 0.5, 0.5, 0.5]], "relaxed_in": "r²SCAN", "starting_structure": "a measured one from the Crystallography Open Database", "before_relaxation": {"space_group": "Fm-3m", "cell": {"a": 5.203}, "sites": [["Mg", "4a", 0, 0, 0], ["S", "4b", 0.5, 0.5, 0.5]]}}, "values": {"volume_Å3_per_atom": 17.62, "density_g_per_cm3": 2.66, "formation_energy_eV_per_atom": -1.677, "cohesive_energy_eV_per_atom": 4.01, "band_gap_eV": 3.46, "least_direct_gap_eV": 4.64, "magnetic_order": "none"}, "measured": ["Measured at an unlisted temperature: a = 5.203 Å (Wyckoff, Crystal Structures, volume 1, 1963; COD 9008672). The relaxed volume is 0.1% larger."], "notes_on_the_results": {"notes": ["Relaxed MgS: space group Fm-3m, 2 atoms in the primitive cell, 17.62 Å³ per atom, 2.66 g/cm³", "Neighbours: Mg has 6 S at 2.60 Å [MgS₆ octahedron]. S has 6 Mg at 2.60 Å. The shortest Mg–Mg distance is 3.68 Å.", "Formation energy: −1.677 eV per atom, from hcp Mg (space group P6_3/mmc) and orthorhombic S₈ (space group Fddd).", "Cohesive energy: 4.01 eV per atom, from free atoms. The elements' own are Mg 1.71, S 2.95. The calculated values leave out spin–orbit coupling.", "Magnetism: no moments survive from a start with parallel spins.", "Band gap (r²SCAN): 3.46 eV, indirect, from Γ to X. The least direct gap is 4.64 eV, at Γ."]}, "run_times": {"this_calculation": ["r²SCAN single point, 2 runs (2 atoms): 2 s (6×6×6 k-mesh, spin-polarised) and 2 s (1,024 k-points) on 4 vCPUs.", "r²SCAN relaxation (2 atoms, 6×6×6 k-mesh, 3 steps): 2 s on 4 vCPUs (Intel Xeon).", "r²SCAN single point with band energies, 3 runs (2 atoms, 6×6×6 k-mesh): from 1 s (bands at 68 k-points) to 1 s (bands at 11 k-points) on 4 vCPUs, summing to 3 s.", "Together these used 36 vCPU-seconds."]}}